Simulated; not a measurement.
{"formula": "NbVMn2", "space_group": "Fm-3m", "property": "optical response and colour of a metal", "method": {"name": "r²SCAN", "program": "dft", "known_error": "In our tests on 21 metals, its reflectance near 633 nm missed the measured one by 4 percentage points in the median, but by 19 to 28 in copper, TiN and AuAl₂, and in an earlier test by 38 in VN."}, "notes": ["The spectrum is that of independent particles, without local fields or spin–orbit coupling. The free electrons' damping isn't calculated, but taken as 0.1 eV. The transitions between bands are smeared by 0.1 eV, and their lifetimes, which would smooth peaks and dips, are left out.", "A reflectance is a flat surface's at normal incidence, and the colour is that of its mirror reflection in daylight. They and ε are means over polarisations. The film is free-standing and has that mean ε, and the sunlight is AM1.5G. The sphere is far smaller than the wavelength, and a value for a range is a mean over photon energy. The dip is the lowest clear local minimum from 390 to 750 nm, and its place is only rough.", "These are the figures of the magnetic order that is given, and can change much with that order. The plasma energy and colour can be far off if the moments are false.", "The lowest plasmon is taken as the first energy at which ε₁ rises through zero with an ε₂ under 2, or under 5 if that zero is sharp. The strongest peak of energy loss can lie far higher. Over 8 eV ε₁ often grazes zero, so the plasmon can be many eV wide, and another zero could have counted. Its energy hasn't been tested against measurement.", "The remaining notes are on the crystal's structure and ground state.", "r²SCAN can give a metal moments that are too large, or that the real one lacks, and can choose the wrong order."], "structure": {"cell": {"a": 6.116}, "sites": [["Nb", "4a", 0, 0, 0], ["V", "4b", 0.5, 0.5, 0.5], ["Mn", "8c", 0.25, 0.25, 0.25]], "relaxed_in": "r²SCAN", "starting_structure": "a calculated one from the Alexandria database"}, "values": {"unscreened_plasma_energy_of_free_electrons_eV": 5.31, "lowest_plasmon_eV": 9.8, "interband_onset_eV": null, "reflectance_percent": {"450 nm": 50, "550 nm": 50, "633 nm": 51, "650 nm": 51}, "permittivity_at_633_nm": {"ε1": 6.1, "ε2": 21}, "dip_in_reflectance": {"wavelength_nm": 460, "reflectance_percent": 50}, "interband_ε2": {"0.5 eV": 45, "0.75 eV": 28, "1 eV": 33, "1.25 eV": 22, "1.5 eV": 19, "2 eV": 20, "3 eV": 21, "5 eV": 13}, "colour_CIELAB": {"L*": 76, "a*": 0, "b*": 0, "C*": 0}, "sunlight_absorbed_by_an_opaque_piece_percent": 43, "daylight_through_a_10_nm_film_percent": 21, "absorption_of_a_small_sphere_in_water_um2_per_um3": {"400 to 700 nm": 11, "700 to 1350 nm": 5.9}, "mean_interband_ε2_from_800_to_2500_nm": 29}, "ground_state": {"method": "r²SCAN", "program": "dft", "energy_above_hull_meV_per_atom": 79, "magnetic_order": "ferrimagnetic"}, "notes_on_the_results": {"notes": ["The mean ε₁ first rises through zero at 1.43 eV, but with an ε₂ of 20 that is too damped to count as a plasmon. The lowest zero that is sharp, or has little loss, is the plasmon at 9.80 eV.", "The mean ε₂ of the transitions between bands is already over 1 at 0.3 eV, the lowest energy that is looked at, so no onset is given. A clear window, in which it stays under 1 just above the plasmon, is looked for only where the plasmon lies under 5 eV.", "The absorption of a small sphere of it in water has no strong, clear peak between 0.5 and 5 eV, but rises to 40 μm² per μm³ by 5 eV. The sphere's plasmon needs ε₁ near −3.5 and a small ε₂."]}, "run_times": {"this_property": ["r²SCAN single point with independent-particle optics (4 atoms, 16×16×16 k-mesh, 69 bands, k·p interpolation between the k-points, spin-polarised): 67 s on 4 vCPUs (AMD EPYC)."]}}